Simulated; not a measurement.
{"formula": "Ag2GeTe3", "space_group": "Imm2", "property": "electric field gradients and quadrupole couplings", "method": {"name": "r²SCAN+rVV10", "program": "dft", "known_error": "In our tests on 74 crystals, 83 quadrupole couplings of various elements lay typically 10% from the measured ones, and within 25% four times in five, though small ones can be far off."}, "notes": ["The gradients are for atoms at rest. Vzz is the tensor's principal value of largest size. A coupling is the size of eQVzz/h, for the isotope's tabulated quadrupole moment Q (Stone, IAEA, INDC(NDS)-0833, 2021). A site's number counts its element's sites in the structure's order.", "Spin–orbit coupling is left out, which can move the gradients at and beside Te. In our tests it moved some heavy elements' by next to nothing, and Bi's in Bi₂Se₃ by over half.", "The remaining notes are on the crystal's structure and ground state.", "r²SCAN+rVV10 puts Cu's and Ag's filled d levels too high, so such a compound's gap is typically 0.6 to 1.1 eV too narrow, and can close."], "caution": "Some of these results are doubtful; see the notes after them.", "values": {"sites": {"Ag": {"Vzz_1e21_V_per_m2": 1.77, "asymmetry": 0.51}, "Ge": {"Vzz_1e21_V_per_m2": 6.07, "asymmetry": 0.97, "isotope": "73Ge", "quadrupole_coupling_size_MHz": 28.8, "highest_NQR_line_MHz": 4.4}, "Te1": {"Vzz_1e21_V_per_m2": -46.2, "asymmetry": 0.88}, "Te2": {"Vzz_1e21_V_per_m2": 46.7, "asymmetry": 0.03}}}, "structure": {"cell": {"a": 4.441, "b": 13.141, "c": 6.329}, "sites": [["Ag", "4d", 0, 0.3372, 0], ["Ge", "2a", 0, 0, 0.0272], ["Te", "2b", 0, 0.5, 0.2775], ["Te", "4d", 0, 0.1644, 0.2483]], "relaxed_in": "r²SCAN+rVV10", "starting_structure": "a calculated one, made by putting other elements into a structure from the Materials Project or the Crystallography Open Database and relaxing it with the learned potential PET-OMat"}, "ground_state": {"method": "r²SCAN+rVV10", "program": "dft", "energy_above_hull_meV_per_atom": 21, "magnetic_order": "none"}, "notes_on_the_results": {"notes": ["By Löwdin's projections, Ge's p orbital along the axis of Vzz holds 0.78 electrons, and the two across it 0.82 each on average. These counts move charge from anions to cations, so they compare only between sites with like neighbours, and to about 0.03 electron. In our tests an imbalance of under 0.2 electron followed the gradient poorly.", "At Ag, Te1 and Te2, a coarser mesh of k-points may change the gradient by up to a quarter, or by 0.04 × 10²¹ V/m² where it is small.", "Where the asymmetry is near 1, Vzz's sign and axis say little.", "The remaining notes are on the crystal's structure and ground state.", "Another structure of this formula, one from our own calculations in space group Cc, lies 8 meV per atom below the crystal."]}, "run_times": {"this_property": ["r²SCAN+rVV10 single point with electric field gradients, 2 runs (6 atoms): 21 s (1,080 k-points) and 45 s (2,560 k-points) on 16 vCPUs (AMD EPYC).", "r²SCAN+rVV10 single point (6 atoms, 480 k-points): 48 s on 4 vCPUs (AMD EPYC).", "Together these used 21 vCPU-minutes."]}}